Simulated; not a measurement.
{"title": "On Co(0001) with an adatom, one Co atom takes 1 hfac", "sort": "ligands on a metal's adatom", "process": "A model of a step in thermal atomic layer etching. Materials and reagents are varied systematically, so this pair needn't be a known or workable etch.", "surface": "Co(0001) with an adatom. The reacting atom is the added Co. It starts with 3 Co as neighbours.", "notation": "Each energy is that of its equation's right side less the left, so it's negative where energy is released. What isn't in square brackets is a gas. hfac is hexafluoroacetylacetonate.", "series": [{"series": "On metals with an adatom, a metal atom takes 1 hfac", "what_changes": "the surface", "here": "Co(0001) with an adatom"}, {"series": "On Co(0001) with an adatom, one Co atom takes 1 of an anionic ligand", "what_changes": "the ligand", "here": "hfac"}, {"series": "On Co(0001) with an adatom, one Co atom takes one hfac after another", "what_changes": "their number", "here": 1}], "method": {"slab": "The slab was cut from the crystal at r²SCAN+rVV10's lattice, with 3 atomic layers, of which the lowest is held at the bulk's places. One further atom sits where the crystal would go on. For this record DFT relaxed all but the 25 held atoms of the slab's 76 (Co₇₆), in a periodic cell of 12.32 by 12.32 Å at 60° (1.31 nm²) that is 25 Å high.", "dft": "Plane-wave PAW DFT in our DFT code, with a cutoff of 570 eV (around which the plane waves fade out), a 3×3 mesh of k-points centred on Γ, Gaussian smearing of 0.1 eV and a dipole correction. Each gas is one molecule in a box, at the same cutoff. Structures were converged on r²SCAN+rVV10's own forces, to 0.03 eV/Å unless a doubt says otherwise, by our optimiser, in which a learned potential only chooses the next point. Each energy is then a single point with a search for lower electronic states, magnetic ones included. That search keeps the metal's magnetic order.", "search": "Each changed surface was searched with the potential PET-MAD-S 1.6, learned from r²SCAN without spin, with D3(BJ) added, in 144 relaxations from random starts, short hot dynamics and ligands placed anew. The lowest forms were then annealed and ranked again by a second learned potential, for further starts. Only forms in which every ligand is whole and bonded to the reacting atom, and no other metal atom has moved by over 1.6 Å, were counted. Each ligand also had to be no more than 0.3 Å further from the adatom than from the terrace. Molecules' shapes and spins were searched with the learned potential OrbMol-v2. DFT relaxed the lowest one or few of each, and its own lowest is given. A lower form may exist.", "crystal": "The bulk crystal is Co in the space group P6_3/mmc, relaxed in r²SCAN+rVV10, with a 22×22×12 mesh of k-points."}, "known_errors": ["This sort of step hasn't been checked against measurements on surfaces.", "A search with twice the effort and another seed led DFT to a form of one of the changed surfaces over 0.1 eV lower in 11 of 46 repeated cases (by up to 1.33 eV). Those repeats were made without any deeper search. On halides, slabs with 1.5 to 2.1 times the atoms changed 12 cases' energies by 0.076 eV on average (2.1% of their mean size), and by at most 0.22. VASP, on the same structures and where it found the same total moments, changed 26 cases' energies by 0.035 eV on average (1.3% of their mean size), and by at most 0.18. A finer k-mesh changed 24 cases' energies by 0.007 eV on average (0.2% of their mean size), and by at most 0.08.", "Molecules and crystals passed our check of the changes between like cases, against measured or tabulated enthalpies, which include the vibrations that these energies lack. r²SCAN+rVV10's mean errors, with their shares of the enthalpies' mean size, were 0.17 eV (5%) for 19 sublimations of halides, 0.10 eV (9%) for 13 gaseous dimers and adducts, 0.31 eV (33%) for 9 gas reactions that each exchange two to four F for Cl (half of it from InF₃ alone) and 0.33 eV (35%) for 4 reactions that form gaseous acetylacetonates. In the first two groups its values mostly lie above the enthalpies. On r²SCAN+rVV10's structures the four shares were 4, 8, 50 and 52% in HSE06-D3(BJ); 11, 10, 39 and 46% in rev-vdW-DF2; 43, 42, 41 and 53% in RPBE; 4, 5, 35 and 24% in ωB97M-V.", "Energies are electronic ones, extrapolated to no smearing, with no zero-point, thermal or entropy terms and no spin–orbit coupling. They hold for this slab and coverage, and the slab's size wasn't varied for this case.", "These are differences between minima. No barrier was calculated, nor any decomposition of the ligands, and each gas is the one written molecule, though some would condense or form larger ones."], "values": [{"quantity": "energy to take up the last ligand from its acid", "definition": "[the starting surface] + Hhfac → [the surface with 1 hfac on its Co atom] + 0.5 H₂", "eV": {"r²SCAN+rVV10": -2.34, "rev-vdW-DF2": -1.4, "RPBE": 0.75}}, {"quantity": "energy for the atom to leave with its ligands", "definition": "[the surface with 1 hfac on its Co atom] → [the surface without its Co atom] + Co(hfac)", "eV": {"r²SCAN+rVV10": 4.05, "rev-vdW-DF2": 3.18, "RPBE": 0.79}, "agreement": "The 2 methods with dispersion agree on the sign, and span 0.87 eV, or 21% of r²SCAN+rVV10's value. RPBE, without dispersion, has the same sign as r²SCAN+rVV10."}, {"quantity": "energy of the whole removal from this site", "definition": "[the starting surface] + Hhfac → [the surface without its Co atom] + Co(hfac) + 0.5 H₂", "eV": {"r²SCAN+rVV10": 1.71, "rev-vdW-DF2": 1.79, "RPBE": 1.54}, "agreement": "The 2 methods with dispersion agree on the sign, and span 0.08 eV, or 5% of r²SCAN+rVV10's value. RPBE, without dispersion, has the same sign as r²SCAN+rVV10."}, {"quantity": "energy of the whole removal from the bulk crystal", "definition": "[one Co atom's share of the bulk crystal] + Hhfac → Co(hfac) + 0.5 H₂", "eV": {"r²SCAN+rVV10": 2.56, "rev-vdW-DF2": 2.86, "RPBE": 2.39}, "agreement": "The 2 methods with dispersion agree on the sign, and span 0.30 eV, or 12% of r²SCAN+rVV10's value. RPBE, without dispersion, has the same sign as r²SCAN+rVV10."}], "notes": ["In the search for the surface with 1 hfac on its Co atom, the learned potential met a form 0.48 eV below its own lowest, in which a ligand broke up or bonded to another atom than a metal's, and which DFT didn't calculate. That form was passed over, so the state may be metastable.", "In the surface with 1 hfac on its Co atom one hfac has a Bader charge of -1.7, so the surface has reduced it, and it's no longer a plain singly charged anion."], "states": {"about": "All of these are r²SCAN+rVV10's, unless a key names another method. An atom's number is its place in the cell, and a bonded neighbour is any atom within about 1.3 times the sum of the covalent radii. Atoms' moments are Hirshfeld's. Where a molecule has no bound empty level, its LUMO is a state of its box. A d band's centre is taken from 10 eV below the Fermi level to 5 eV above. The dipole is the whole cell's, and is positive where its positive end is on top. Numbers differ from state to state. Positions are those of the reacting atom, its ligands and their bonded neighbours, or of the atoms around a vacancy, with the vacuum along +z.", "each": [{"state": "the starting surface", "formula": "Co₇₆", "bonded_neighbours_Å": {"Co76": "Co69 2.24, Co68 2.25, Co64 2.25"}, "bonds_that_tie_it_to_the_surface_Å": {"Co76": [2.24, 2.25, 2.25]}, "bader_charges_e": {"Co76": 0.11}, "moments_muB": {"cell": 134.24, "Co76": 2.3}, "work_function_eV": 4.73, "d_band_centres_from_the_fermi_level_eV": {"Co76": -2.08}, "cell's_moment_by_method_muB": {"r²SCAN+rVV10": 134.2, "rev-vdW-DF2": 128.9, "RPBE": 128.9}, "dipole_e_Å": 0.25, "positions_Å": "Co64 9.86 4.18 9.93; Co68 8.59 6.41 9.95; Co69 11.16 6.42 9.93; Co76 9.89 5.67 11.62"}, {"state": "the surface with 1 hfac on its Co atom", "formula": "Co₇₆C₅HO₂F₆", "other_starts_relaxed_by_dft_lie_higher_by_eV": [0.01, 0.07, 0.5], "bonded_neighbours_Å": {"Co76": "O89 1.95, O77 2.06, Co69 2.30, Co64 2.34, Co68 2.56, Co65 2.62"}, "bonds_that_tie_it_to_the_surface_Å": {"Co76": [2.3, 2.34, 2.56, 2.62]}, "ligands'_bonds_to_metal_atoms_Å": ["hfac: O77–Co73 2.07, O77–Co76 2.06, C78–Co74 2.01, C83–Co70 2.22, C84–Co70 2.00, O89–Co65 2.01, O89–Co76 1.95"], "rise_from_its_starting_place_Å": 0.08, "bader_charges_e": {"Co76": 0.62, "O77": -1.15, "O89": -1.14, "sum over the ligands": -1.73}, "moments_muB": {"cell": 133.23, "Co76": 2.26, "O77": 0.05, "O89": 0.07}, "work_function_eV": 5.0, "d_band_centres_from_the_fermi_level_eV": {"Co76": -1.93}, "cell's_moment_by_method_muB": {"r²SCAN+rVV10": 133.2, "rev-vdW-DF2": 127.9, "RPBE": 128.2}, "dipole_e_Å": 0.04, "positions_Å": "Co64 9.77 4.22 9.90; Co65 12.24 4.32 10.30; Co68 8.61 6.32 10.04; Co69 11.08 6.43 9.67; Co70 13.61 6.45 10.02; Co73 9.85 8.47 10.15; Co74 12.40 8.58 10.02; Co76 10.42 5.57 11.70; O77 10.61 7.61 11.88; C78 11.82 8.25 11.92; C79 11.79 9.40 12.91; F80 10.78 10.26 12.65; F81 12.93 10.11 12.93; F82 11.59 8.94 14.16; C83 13.09 7.54 11.88; C84 13.30 6.09 11.95; C85 14.47 5.67 12.84; F86 15.56 6.45 12.69; F87 14.12 5.72 14.13; F88 14.84 4.40 12.58; O89 12.29 5.20 12.10; H90 13.93 8.11 12.28"}, {"state": "Hhfac", "formula": "C₅H₂O₂F₆", "bonded_neighbours_Å": {"H1": "O14 1.01"}, "bader_charges_e": {"H1": 0.65, "O14": -1.16}}, {"state": "H₂", "formula": "H₂", "bonded_neighbours_Å": {"H1": "H2 0.74"}, "bader_charges_e": {"H1": 0.0, "H2": 0.0}}, {"state": "the surface without its Co atom", "formula": "Co₇₅", "moments_muB": {"cell": 129.37}, "work_function_eV": 5.03, "dipole_e_Å": -0.01}, {"state": "Co(hfac)", "formula": "CoC₅HO₂F₆", "other_starts_relaxed_by_dft_lie_higher_by_eV": [0.0, 0.0, 0.3, 0.3], "bonded_neighbours_Å": {"Co1": "O2 1.83, O14 1.83"}, "bader_charges_e": {"Co1": 0.91, "O2": -1.17, "O14": -1.17}, "moments_muB": {"molecule": 2.0, "Co1": 2.07}, "homo_lumo_gap_eV": {"r²SCAN+rVV10": 1.79}, "positions_Å": "Co1 10.62 7.47 9.23; O2 9.17 6.79 8.34; C3 8.28 7.69 8.12; C4 7.07 7.13 7.38; F5 6.13 8.06 7.14; F6 7.44 6.62 6.19; F7 6.50 6.14 8.08; C8 8.31 9.04 8.47; C9 9.32 9.72 9.15; C10 9.16 11.21 9.45; F11 10.16 11.91 8.89; F12 9.20 11.43 10.77; F13 8.01 11.71 8.98; O14 10.44 9.25 9.60; H15 7.45 9.63 8.19"}]}, "run_times": ["r²SCAN+rVV10 relaxation in our DFT code, with the learned potential PET-OMat choosing the steps, 2 runs (75 to 76 atoms): 1,879 to 3,106 s each on 32 vCPUs (AMD EPYC, Intel Xeon).", "r²SCAN+rVV10 single point in our DFT code, with a search for lower electronic states, 6 runs (75 to 90 atoms): 621 to 1,497 s each on 32 vCPUs (AMD EPYC, Intel Xeon).", "rev-vdW-DF2 single point in our DFT code, with a search for lower electronic states, 3 runs (75 to 90 atoms): 205 to 309 s each on 32 vCPUs (AMD EPYC, Intel Xeon).", "RPBE single point in our DFT code, with a search for lower electronic states, 3 runs (75 to 90 atoms): 283 to 315 s each on 32 vCPUs (Intel Xeon).", "search for low forms with the learned potential PET-MAD and D3(BJ), 2 runs (75 to 90 atoms): 1,083 to 1,588 s each on 16 vCPUs (AMD EPYC).", "r²SCAN+rVV10 relaxation in our DFT code, with the learned potential PET-MAD choosing the steps, 4 runs (90 atoms): 2,142 to 6,968 s each on 32 vCPUs (AMD EPYC, Intel Xeon).", "anneals by molecular dynamics, and relaxations with a learned potential, and not DFT, 2 runs (75 to 90 atoms): 81 to 99 s each on one shared H100.", "search for a molecule's low forms with the learned potential OrbMol-v2, 3 runs (2 to 15 atoms): 16 to 246 s each on 8 vCPUs (AMD EPYC).", "r²SCAN+rVV10 relaxation of a molecule in our DFT code, with the learned potential OrbMol-v2 choosing the steps, 7 runs (2 to 15 atoms): 10 to 2,228 s each on 16 vCPUs (AMD EPYC, Intel Xeon).", "r²SCAN+rVV10 single point of a molecule in our DFT code, with a search for lower electronic states, 6 runs (15 atoms): 29 to 914 s each on 16 vCPUs (AMD EPYC, Intel Xeon).", "rev-vdW-DF2 single point of a molecule in our DFT code, with a search for lower electronic states, 2 runs (15 atoms): 20 to 204 s each on 16 vCPUs (AMD EPYC, Intel Xeon).", "RPBE single point of a molecule in our DFT code, with a search for lower electronic states, 2 runs (15 atoms): 13 to 90 s each on 16 vCPUs (AMD EPYC, Intel Xeon).", "r²SCAN+rVV10 single point of a molecule in our DFT code, with a search for lower electronic states (2 atoms): 37 s on 8 vCPUs (AMD EPYC).", "rev-vdW-DF2 single point of a molecule in our DFT code, with a search for lower electronic states (2 atoms): 16 s on 8 vCPUs (AMD EPYC).", "RPBE single point of a molecule in our DFT code, with a search for lower electronic states (2 atoms): 8 s on 8 vCPUs (AMD EPYC).", "r²SCAN+rVV10 single point of the bulk crystal in our DFT code, with a search for lower electronic states (2 atoms): 6 s on 16 vCPUs (AMD EPYC).", "rev-vdW-DF2 single point of the bulk crystal in our DFT code, with a search for lower electronic states (2 atoms): 6 s on 16 vCPUs (AMD EPYC).", "RPBE single point of the bulk crystal in our DFT code, with a search for lower electronic states (2 atoms): 4 s on 16 vCPUs (AMD EPYC)."]}